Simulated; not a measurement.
{"formula": "ScTiCo", "space_group": "P4/nmm", "property": "electric field gradients and quadrupole couplings", "method": {"name": "r²SCAN", "program": "dft", "known_error": "In our tests on 74 crystals, 83 quadrupole couplings of various elements lay typically 10% from the measured ones, and within 25% four times in five, though small ones can be far off."}, "notes": ["The gradients are for atoms at rest. Vzz is the tensor's principal value of largest size. A coupling is the size of eQVzz/h, for the isotope's tabulated quadrupole moment Q (Stone, IAEA, INDC(NDS)-0833, 2021).", "The remaining notes are on the crystal's structure and ground state.", "r²SCAN puts the magnetic metals Cr, Fe and Co too low in energy beside many of their compounds, so one that has been made can seem unstable, most of all where that element is among its competing phases."], "caution": "Some of these results are doubtful; see the notes after them.", "values": {"sites": {"Sc": {"Vzz_1e21_V_per_m2": 0.07, "asymmetry": 0.0, "Vzz_axis": "along c (towards a neighbouring Co)", "isotope": "45Sc", "quadrupole_coupling_size_MHz": 0.392, "highest_NQR_line_MHz": 0.084}, "Ti": {"Vzz_1e21_V_per_m2": 1.61, "asymmetry": 0.0, "isotope": "49Ti", "quadrupole_coupling_size_MHz": 9.63, "highest_NQR_line_MHz": 2.06}, "Co": {"Vzz_1e21_V_per_m2": -0.06, "asymmetry": 0.0, "isotope": "59Co", "quadrupole_coupling_size_MHz": 0.607, "highest_NQR_line_MHz": 0.13}}}, "structure": {"origin_choice": 2, "cell": {"a": 4.127, "c": 5.992}, "sites": [["Sc", "2c", 0.25, 0.25, 0.3712], ["Ti", "2a", 0.75, 0.25, 0], ["Co", "2c", 0.25, 0.25, 0.7935]], "relaxed_in": "r²SCAN", "starting_structure": "a calculated one from the Alexandria database"}, "ground_state": {"method": "r²SCAN", "program": "dft", "energy_above_hull_meV_per_atom": 140, "magnetic_order": "none"}, "notes_on_the_results": {"notes": ["At Sc, a coarser mesh of k-points changes the gradient by 9%.", "At Ti and Co, a coarser mesh of k-points may change the gradient by up to a quarter, or by 0.04 × 10²¹ V/m² where it is small.", "The remaining notes are on the crystal's structure and ground state.", "Another structure of this formula, one from our own calculations in space group Pnma, lies 80 meV per atom below the crystal."]}, "run_times": {"this_property": ["r²SCAN single point with electric field gradients (6 atoms, 3,872 k-points): 24 s on 16 vCPUs (Intel Xeon).", "r²SCAN single point with electric field gradients (6 atoms, 1,792 k-points): 36 s on 4 vCPUs (Intel Xeon).", "Together these used 8.8 vCPU-minutes."]}}